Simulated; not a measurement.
{"formula": "AgSe2", "space_group": "Pa-3", "property": "Bader charges", "method": {"name": "r²SCAN, with Bader's analysis of the density", "program": "our DFT code", "known_error": "In our tests on over 100 crystals, our DFT code's and VASP's mean charges of an element differed by 0.01 e in the median, and by about 0.3 e at most, in perchlorates, where our DFT code's match a calculation with all the electrons."}, "notes": ["A Bader charge is not an oxidation state: in a salt it's usually smaller, and in an alloy it also counts how the atoms share the space.", "Our own script averages the atoms' charges, and gives any maximum of the density on a bond between two like atoms of a non-metal or metalloid to those atoms.", "Electrons between the atoms, as in an electride, count as an atom's unless the density has a maximum there."], "structure": {"cell": {"a": 6.518}, "sites": [["Ag", "4a", 0, 0, 0], ["Se", "8c", 0.3976, 0.3976, 0.3976]], "relaxed_in": "r²SCAN", "starting_structure": "a calculated one, made by putting other elements into a structure from the Materials Project or the Crystallography Open Database and relaxing it with the learned potential PET-OMat"}, "values": {"mean_charges_e": {"Ag": 0.41, "Se": -0.21}, "mean_basin_volumes_Å3": {"Ag": 18.6, "Se": 25.3}}, "ground_state": {"method": "r²SCAN", "program": "our DFT code", "energy_above_hull_meV_per_atom": 0, "magnetic_order": "none"}, "run_times": {"this_property": ["Our DFT code, r²SCAN single point with Bader charges (12 atoms, 432 k-points): 15 s on 4 vCPUs (AMD EPYC)."]}}